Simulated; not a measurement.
{"series": "Interstitial N at the dislocations of 4H-SiC", "what_changes": "the dislocation", "about": "These values are gathered from the members' own records, and the series may have further members that aren't given here. A pair of members is compared in the methods that have both. The methods disagree on it if two put it in opposite orders, each by more than any stated margin, and it's otherwise too close to tell if one is within that margin. Signs are counted likewise. A percentage is null where the mean size is within the margin. Agreement between methods doesn't show that they're right.", "quantities": [{"quantity": "the binding energy at the best place found, with the Fermi level at mid-gap unless a note says otherwise, in eV (positive for attraction)", "methods_and_checks": ["Plane-wave PAW DFT, on periodic arrays of dislocations 1 to 4 nm apart. r²SCAN relaxed the structures, and the other methods are single points. This kind of calculation missed its small check against measurements. In Si, r²SCAN binds neutral O 44% and neutral B 90% more strongly than measured, and neutral Au 53% more weakly, though measurements average over sites. A weaker check of sites, mostly against images of nitride alloys, passed with 9 of 10: in eight cases in GaN, AlN and diamond (four from one experiment) r²SCAN puts the solute on the observed side of the core, as its size alone would, and in GaN it picks the dislocation that gathers more Al, but not the one that gathers more Mg. Binding energies in other hosts, and the charge levels, are unchecked."], "members": [{"member": "basal 30° Shockley partial (C core)", "note": "Its record lists doubts.", "r²SCAN": 3.65, "HSE06": 3.3, "dielectric-dependent r²SCAN hybrid": 3.57}, {"member": "basal 30° Shockley partial (Si core)", "note": "Its charge is +1 at the core and 0 in the perfect crystal.", "r²SCAN": 2.07, "HSE06": 2.22, "dielectric-dependent r²SCAN hybrid": 2.14}, {"member": "basal 90° Shockley partial (C core; double period)", "r²SCAN": 4.2, "HSE06": 4.2, "dielectric-dependent r²SCAN hybrid": 4.26}, {"member": "basal 90° Shockley partial (C core; single period)", "note": "Its charge is +1 at the core and 0 in the perfect crystal. Its record lists doubts.", "r²SCAN": 5.99, "HSE06": 6.11, "dielectric-dependent r²SCAN hybrid": 6.13}, {"member": "basal 90° Shockley partial (Si core; double period)", "note": "Its charge is +1 at the core and 0 in the perfect crystal.", "r²SCAN": 3.2, "HSE06": 3.31, "dielectric-dependent r²SCAN hybrid": 3.22}, {"member": "basal 90° Shockley partial (Si core; single period)", "r²SCAN": 3.67, "HSE06": 3.65, "dielectric-dependent r²SCAN hybrid": 3.69}, {"member": "Frank partial of vacancy type (C core)", "note": "Its charge is +1 at the core and 0 in the perfect crystal. Its record lists doubts.", "r²SCAN": 4.14, "HSE06": 4.2, "dielectric-dependent r²SCAN hybrid": 4.23}, {"member": "Frank partial of vacancy type (Si core)", "note": "Its record lists doubts.", "r²SCAN": 5.22, "HSE06": 5.04, "dielectric-dependent r²SCAN hybrid": 5.17}, {"member": "threading edge (a-type) dislocation", "note": "In r²SCAN the clean cell would itself take up charge at that Fermi level, so the neutral line isn't the true reference there. Its record lists other doubts.", "r²SCAN": 7.1, "HSE06": 7.1, "dielectric-dependent r²SCAN hybrid": 7.27}], "agreement": {"margin": 0.03, "all methods": {"on_each_member's_sign": {"agree": 9, "disagree": 0}, "on_each_pair's_order": {"agree": 33, "disagree": 0, "too_close_to_tell": 3}}, "HSE06 against r²SCAN": {"on_each_member's_sign": {"agree": 9, "disagree": 0}, "on_each_pair's_order": {"agree": 33, "disagree": 0, "too_close_to_tell": 3}, "mean_difference": -0.0122, "mean_absolute_difference_as_percent_of_the_mean_size": 2.5, "mean_absolute_difference_in_changes_between_members_as_percent_of_their_mean_size": 10.0}, "dielectric-dependent r²SCAN hybrid against r²SCAN": {"on_each_member's_sign": {"agree": 9, "disagree": 0}, "on_each_pair's_order": {"agree": 34, "disagree": 0, "too_close_to_tell": 2}, "mean_difference": 0.0489, "mean_absolute_difference_as_percent_of_the_mean_size": 1.8, "mean_absolute_difference_in_changes_between_members_as_percent_of_their_mean_size": 5.5}}}]}